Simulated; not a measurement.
{"formula": "Cs2Ag2UTe4", "space_group": "C2/m", "property": "band gap", "method": {"name": "HSE06, without phonons or spin–orbit coupling", "program": "dft", "known_error": "We have no test on such magnets, and in our tests on four magnetic dioxides of actinides HSE06 missed the measured gap by 0.3 eV on average."}, "notes": ["The least direct gap is taken within one spin.", "Spin–orbit coupling, which is left out, splits the 5f bands of uranium, and may change this gap markedly.", "HSE06 with spin–orbit coupling isn't set up here for magnets.", "Coordinates of k are in the reciprocal axes of the conventional cell.", "The remaining notes are on the crystal's structure and ground state.", "A partly filled 5f shell has several states in r²SCAN, and a calculation can end in one that is up to 0.1 eV per atom above the lowest, with another gap and another ranking of the magnetic orders.", "The ground state's moments on uranium are the spins alone, without the orbital moments that spin–orbit coupling brings. The real moments on uranium, and their order, may be quite different, or they may vanish.", "Spin–orbit coupling, which is left out, splits the 5f bands of uranium, and may change the band gap markedly.", "r²SCAN+rVV10 can choose the wrong magnetic order, or give one to a crystal that really has none."], "caution": "The crystal's structure or ground state is in some doubt; see the notes after the results.", "structure": {"cell": {"a": 16.43, "b": 4.544, "c": 8.929, "beta": 108.72}, "sites": [["Cs", "4i", 0.134, 0, 0.5682], ["Ag", "4i", 0.3171, 0, 0.0155], ["U", "2a", 0, 0, 0], ["Te", "4i", 0.1924, 0, 0.1816], ["Te", "4i", 0.4858, 0, 0.2289]], "relaxed_in": "r²SCAN+rVV10", "starting_structure": "a calculated one from the Alexandria database"}, "values": {"band_gap_eV": 1.19, "gap_type": "indirect", "valence_top_at": "Γ", "conduction_bottom_at": "zone-boundary point k = (1, 0, 0)", "least_direct_gap_eV": 1.37, "least_direct_gap_at": "Γ", "band_gap_with_spin_orbit_eV": null}, "ground_state": {"method": "r²SCAN+rVV10", "program": "dft", "energy_above_hull_meV_per_atom": 0, "band_gap_eV": 0.34, "magnetic_order": "ferromagnetic", "kind_of_order_is_decided_in_this_method": false}, "notes_on_the_results": {"notes": ["Both edges belong to the majority spin.", "The remaining notes are on the crystal's structure and ground state.", "The magnetic order is undecided, since the states that were compared may fill their orbitals differently."]}, "run_times": {"this_property": ["HSE06 single point with band energies (9 atoms, 30 k-points, bands at 5 k-points, spin-polarised): 10 min on 16 vCPUs (AMD EPYC).", "PBEsol+U single point, 2 runs (9 atoms, 10 k-points, spin-polarised): 13 s to 2.3 min each on 4 vCPUs (AMD EPYC).", "PBEsol+U search for the lowest filling of the orbitals (9 atoms, 10 k-points, spin-polarised, light settings): 3.2 min on 4 vCPUs (AMD EPYC).", "HSE06 single point with band energies, with its SCF unconverged, 2 runs (9 atoms, 30 k-points, bands at 5 k-points, spin-polarised): 92 s to 2.5 min each on 16 vCPUs (AMD EPYC).", "Together these used 4.2 vCPU-hours."]}}